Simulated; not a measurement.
{"formula": "BaSnS2", "space_group": "P2_1/c", "property": "relaxed structure and ground state", "method": {"name": "rev-vdW-DF2", "program": "VASP 6.6.1", "in_general": "The crystal is relaxed with density functional theory in VASP, a plane-wave PAW code, using rev-vdW-DF2, a nonlocal van der Waals functional, with spin. DFT starts from a learned potential's guess (PET-MAD or PET-OMat) where that lies near the starting structure, and from the starting structure too where the guess goes far. A few collinear magnetic orders are tried wherever a moment survives, and the relaxation keeps the starting symmetry unless such an order lowers it. All this is at 0 K, for perfectly ordered crystals, without zero-point energy, spin–orbit coupling or a Hubbard U. VASP gives the energies, forces and stresses, and our own optimiser moves the atoms and the cell, with the stress corrected for the finite cutoff."}, "structure": {"cell": {"a": 6.109, "b": 12.175, "c": 6.255, "beta": 96.55}, "sites": [["Ba", "4e", 0.0582, 0.121, 0.2617], ["Sn", "4e", 0.4592, 0.6301, 0.7006], ["S", "4e", 0.1187, 0.1238, 0.7677], ["S", "4e", 0.4308, 0.6587, 0.1156]], "relaxed_in": "rev-vdW-DF2", "starting_structure": "a measured one from the Crystallography Open Database", "before_relaxation": {"space_group": "P2_1/c", "cell": {"a": 6.085, "b": 12.14, "c": 6.236, "beta": 97.06}, "sites": [["Ba", "4e", 0.0567, 0.1204, 0.2589], ["Sn", "4e", 0.4588, 0.6307, 0.6982], ["S", "4e", 0.1249, 0.1239, 0.7668], ["S", "4e", 0.4301, 0.6619, 0.1084]]}}, "values": {"volume_Å3_per_atom": 28.89, "density_g_per_cm3": 4.6, "formation_energy_eV_per_atom": -1.419, "band_gap_eV": 1.69, "least_direct_gap_eV": 1.78, "magnetic_order": "none"}, "measured": ["Measured at an unlisted temperature: a = 6.085 Å, b = 12.140 Å, c = 6.236 Å and β = 97.06° (Iglesias and Steinfink, Acta Crystallographica B 29, 1480, 1973; COD 2106986). The relaxed volume is 1.1% larger. In the measured cell, the relaxed fractional coordinates put every atom within 0.06 Å of its measured place."], "notes_on_the_results": {"notes": ["Relaxed BaSnS₂: space group P2_1/c, 16 atoms in the primitive cell, 28.89 Å³ per atom, 4.60 g/cm³", "Neighbours: Ba has 6 S at 3.13 to 3.20 Å. Sn has 3 S (1 at 2.56, 1 at 2.63 and 1 at 2.64 Å) [SnS₃ trigonal pyramid]. S1 has 1 Sn at 2.56 Å and 4 Ba at 3.13 to 3.17 Å. S2 has 2 Sn at 2.63 and 2.64 Å (108° apart) and 2 Ba at 3.16 and 3.20 Å. The shortest Ba–Sn distance is 3.96 Å.", "Formation energy: −1.419 eV per atom, from bcc Ba (space group Im-3m), grey Sn (space group Fd-3m) and orthorhombic S₈ (space group Fddd).", "Magnetism: no moments survive from a start with parallel spins.", "Band gap (rev-vdW-DF2): 1.69 eV, indirect, from a point near k = (0.46, 0, −0.36) to the zone-boundary point k = (0.5, 0, 0). The least direct gap is 1.78 eV, at a point near k = (0.51, 0, −0.36). Here k is in the reciprocal axes of the conventional cell."]}, "run_times": {"this_calculation": ["VASP, rev-vdW-DF2 single point, 2 runs (16 atoms): 66 s (12 k-points, spin-polarised, light settings) and 2.0 min (48 k-points) on 32 vCPUs (AMD EPYC).", "The learned potential PET-OMat, finite-difference Hessian to precondition DFT's relaxation, 2 runs (16 atoms): 10 s each on 4 vCPUs (AMD EPYC).", "VASP, rev-vdW-DF2 relaxation, 2 runs (16 atoms): 3.3 min (12 k-points, 4 steps) and 5.2 min (48 k-points, 3 steps) on 32 vCPUs (AMD EPYC).", "VASP, rev-vdW-DF2 single point with band energies (16 atoms, 18 k-points, bands at 184 k-points): 14 min on 32 vCPUs (AMD EPYC).", "Together these used 14 vCPU-hours."]}}